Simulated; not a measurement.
{"formula": "Sr12As5N2", "space_group": "C2/m", "property": "relaxed structure and formation energy", "method": {"name": "r²SCAN+rVV10", "program": "dft"}, "notes": ["A learned potential took the relaxation's first steps, and DFT finished it. No distortion of lower symmetry was looked for, except any that an order of spins or orbitals brings, so the crystal may be unstable against one.", "The hull is built from a list of measured and predicted phases of these elements, in the same method. Most of those were relaxed by a learned potential and then loosely by DFT, which in a few left the potential's cell as it was.", "The states at the Fermi level are averaged over about 0.1 eV.", "A label such as Sr1 counts that element's sites, in the structure's order.", "The formation energy is relative to fcc Sr (ferromagnetic in r²SCAN+rVV10, unlike the real metal; the moments lower that metal by about 8 meV per Sr atom), grey As and N₂ molecules.", "Our list of phases has no other structure of this formula, so none was compared."], "caution": "Some of these results are doubtful; see the notes after them.", "structure": {"cell": {"a": 17.02, "b": 7.844, "c": 9.711, "beta": 106.56}, "sites": [["Sr", "4i", 0.0036, 0, 0.3234], ["Sr", "4i", 0.4988, 0, 0.3148], ["Sr", "8j", 0.1498, 0.251, 0.0721], ["Sr", "8j", 0.1618, 0.2568, 0.5832], ["As", "2a", 0, 0, 0], ["As", "4i", 0.3068, 0, 0.1511], ["As", "4i", 0.314, 0, 0.6603], ["N", "4h", 0, 0.2471, 0.5]], "relaxed_in": "r²SCAN+rVV10", "before_relaxation": {"source": "a calculated one from the Alexandria database", "space_group": "C2/m", "cell": {"a": 17.177, "b": 7.932, "c": 9.799, "beta": 106.56}, "sites": [["Sr", "4i", 0.0035, 0, 0.3236], ["Sr", "4i", 0.4991, 0, 0.315], ["Sr", "8j", 0.1496, 0.2508, 0.072], ["Sr", "8j", 0.1618, 0.2578, 0.5832], ["As", "2a", 0, 0, 0], ["As", "4i", 0.307, 0, 0.1508], ["As", "4i", 0.3136, 0, 0.6608], ["N", "4h", 0, 0.2461, 0.5]]}}, "values": {"formation_energy_eV_per_atom": -1.07, "energy_above_hull_meV_per_atom": 74, "cohesive_energy_eV_per_atom": 3.61, "band_gap_eV": 0.0, "states_at_fermi_level_per_eV_per_atom": 0.22, "unenhanced_sommerfeld_coefficient_mJ_per_K2_per_mol_of_atoms": 0.51, "density_g_per_cm3": 3.89, "volume_Å3_per_atom": 32.7, "magnetic_order": "ferromagnetic", "kind_of_order_is_decided_in_this_method": false, "net_moment_μB_per_formula_unit": 2.78, "dimensions_of_bonding": 3, "is_polar": false, "nearest_neighbours_Å": {"Sr–N": 2.6, "Sr–As": 3.12}, "neighbours": {"Sr1": "2 N at 2.60 Å (96° apart) and 1 As at 3.12 Å [distorted SrN₂As trigonal plane]", "Sr2": "2 N at 2.67 Å (96° apart) and 2 As at 3.13 and 3.20 Å [SrN₂As₂, with angles of 96, 98 and 156°]", "Sr3": "4 As at 3.14 to 3.23 Å [SrAs₄, with angles of 99 to 125°]", "Sr4": "1 N at 2.64 Å and 3 As (1 at 3.13, 1 at 3.16 and 1 at 3.20 Å) [SrNAs₃, with angles of 98 to 139°]", "As1": "6 Sr (2 at 3.12 and 4 at 3.14 Å)", "As2 and As3": "7 Sr at 3.13 to 3.23 Å", "N": "6 Sr (2 at 2.60, 2 at 2.64 and 2 at 2.67 Å)"}, "shortest_distances_of_other_pairs_Å": {"Sr–Sr": 3.47}, "lowest_mixture_of_other_formulas": [{"formula": "Sr3AsN", "space_group": "Pnma", "share_of_atoms": 0.526, "formation_energy_eV_per_atom": -1.138, "structure_is_by_analogy": true}, {"formula": "Sr5As3", "space_group": "P6_3/mcm", "share_of_atoms": 0.421, "formation_energy_eV_per_atom": -1.293, "structure_is_from": "the Materials Project"}, {"formula": "Sr", "share_of_atoms": 0.053}], "energy_above_that_mixture_meV_per_atom": 74}, "notes_on_the_results": {"notes": ["Through its 1 to 4 As and 0 to 2 N, each Sr shares edges with 1 to 5 Sr, and corners with 12 to 15 Sr (Sr–N/As–Sr 78 to 180°).", "The magnetic order is undecided, since a rougher run with opposed spins, which are slight within the atomic spheres, ended near or below parallel spins and wasn't followed up. DFT often gives a metal weak moments that the real one lacks, so this one's may not be real.", "Its electrons could fill whole bands, but these overlap the next by at least 0.71 eV."], "on_the_method": {"known_error": "On compounds with a large volume per atom in our tests, it missed measured formation enthalpies by 0.06 eV per atom and volumes by 1.7% on average. Its competing phases and elements may have used any of our builds. Put on one zero, their energies agreed within 0.13 meV per atom in nine of ten, but about one magnetic run in fifty ended in another state."}}, "run_times": {"relaxation_and_ground_state": ["The learned potential PET-MAD, first guess at the structure, which DFT may not use (19 atoms): 9 s on 4 vCPUs (AMD EPYC).", "r²SCAN+rVV10 single point, 14 runs: from 7 s (19 atoms, 16 k-points, spin-polarised) to 76 s (38 atoms, 60 k-points, spin-polarised, light settings) on 16 vCPUs, summing to 6.7 min.", "r²SCAN+rVV10 relaxation, 2 runs (19 atoms, 72 k-points, 5 steps): 22 s and 45 s (spin-polarised) on 16 vCPUs (AMD EPYC).", "r²SCAN+rVV10 single point with band energies (19 atoms, 162 k-points, bands at 130 k-points, spin-polarised): 57 s on 16 vCPUs (AMD EPYC).", "Together these used 2.3 vCPU-hours."]}}